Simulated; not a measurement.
{"formula": "CuGa5S8", "space_group": "P-42m", "property": "elastic stiffness", "method": {"name": "r²SCAN, from the stresses under strains of about 1% with the atoms relaxed, at 0 K", "program": "dft", "known_error": "In our tests of r²SCAN on semiconductors and insulators without moments, the bulk modulus was typically 6% from the measured one (167 crystals), and the shear modulus 4%, mostly too high (57)."}, "notes": ["The constants are the independent ones, in Voigt's notation, with x along a and y in the plane of a and b.", "The first three moduli are a polycrystal's, as Hill's means of Reuss's and Voigt's bounds, and they give the sound speeds and the Debye temperature. The hydrostatic bulk modulus is a single crystal's, in the limit of zero pressure. The minimum conductivity is Cahill's estimate of what vibrations alone would carry in the same solid fully disordered, at high temperature, and isn't the crystal's.", "An elastically stable crystal can still have unstable vibrations.", "The remaining notes are on the crystal's structure and ground state.", "r²SCAN puts Cu's and Ag's filled d levels too high, so such a compound's gap is typically 0.6 to 1.1 eV too narrow, and can close."], "caution": "The crystal's structure or ground state is in some doubt; see the notes after the results.", "structure": {"cell": {"a": 5.2, "c": 10.667}, "sites": [["Cu", "1a", 0, 0, 0], ["Ga", "1b", 0.5, 0.5, 0.5], ["Ga", "4m", 0, 0.5, 0.2459], ["S", "4n", 0.24, 0.24, 0.3822], ["S", "4n", 0.2547, 0.2547, 0.876]], "relaxed_in": "r²SCAN", "starting_structure": "a calculated one, made by putting other elements into a structure from the Materials Project or the Crystallography Open Database and relaxing it with the learned potential PET-OMat"}, "values": {"bulk_modulus_GPa": 52.8, "shear_modulus_GPa": 32.3, "young_modulus_GPa": 80.5, "poisson_ratio": 0.25, "elastically_stable": true, "elastic_constants_GPa": {"C11": 81.9, "C12": 47.9, "C13": 35.4, "C33": 76.7, "C44": 39.8, "C66": 55.3}, "density_g_per_cm3": 3.85, "hydrostatic_bulk_modulus_GPa": 52.6, "bulk_modulus_bounds_GPa": [52.6, 53.1], "shear_modulus_bounds_GPa": [29.5, 35.1], "universal_anisotropy_index": 0.97, "bulk_over_shear_modulus": 1.64, "young_moduli_along_x_y_z_GPa": [50.4, 50.4, 57.4], "linear_compressibilities_along_x_y_z_per_TPa": [5.54, 5.54, 7.92], "longitudinal_sound_speed_km_per_s": 4.99, "transverse_sound_speed_km_per_s": 2.9, "mean_sound_speed_km_per_s": 3.21, "debye_temperature_K": 349, "minimum_lattice_thermal_conductivity_W_per_m_K": 0.8}, "ground_state": {"method": "r²SCAN", "program": "dft", "energy_above_hull_meV_per_atom": 6, "magnetic_order": "none"}, "notes_on_the_results": {"notes": ["The remaining notes are on the crystal's structure and ground state.", "The crystal lies 6 meV per atom above another structure of this formula, one built by analogy with a form of CuIn₅Te₈, in space group C2."]}, "run_times": {"this_property": ["r²SCAN relaxation in a fixed cell for the elastic constants, 4 runs (14 atoms, 64 k-points, 5 steps): 16 to 20 s each on 16 vCPUs (AMD EPYC), summing to 74 s.", "r²SCAN relaxation in a fixed cell for the elastic constants (14 atoms, 64 k-points, 2 steps): 28 s on 4 vCPUs (AMD EPYC).", "Together these used 22 vCPU-minutes."]}}